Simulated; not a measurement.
{"fragment": "AlCl", "formula": "AlCl", "face": "Al₃Ti(110)", "about": "Part of a network of reactions for the thermal atomic layer deposition of Al3Ti on itself. The slab was cut from the crystal at rev-vdW-DF2's lattice (a = 3.833, c = 8.610 Å), and is 8.1 Å thick, with its lowest 57% of atoms held and Al outermost. In rev-vdW-DF2 it had the lowest surface energy of 23 endings of 9 low-index faces that aren't polar, each in its smallest cell, at chemical potentials midway between those of the film's equilibria with its two neighbouring solids. In rev-vdW-DF2's tests of this slab with Cl, CO and an adatom, a finer k-mesh than the energies' moved an energy of adsorption by up to 0.03 eV (1.9%), a wider cell (where the site was the same) by 0.007 eV (0.5%), and more held layers by 0.07 eV (4.5%), where the percentages are of those energies' mean size.", "method": "Plane-wave PAW DFT. rev-vdW-DF2 made the structures and vibrations, from starts that learned potentials proposed, and r²SCAN+rVV10, optB88-vdW and RPBE are single points on those structures. optB88-vdW is close kin to rev-vdW-DF2, so their agreement shows little, and RPBE has no dispersion, so it binds large fragments too weakly. A star marks what is adsorbed. Each fragment is alone in its cell on a clean face, where a film that grows is crowded and rough. Energies are electronic, with no zero-point energy unless they say so. The slab is Al66Ti18, with its lowest 48 atoms held, in a cell of 1.40 nm² by 25 Å, with a dipole correction. Its k-mesh is 2×2 shifted for structures and 3×3 shifted for energies, which are extrapolated from a Gaussian smearing of 0.2 eV. Each energy had a search for lower electronic states. rev-vdW-DF2's also tested for a magnet, and the other methods have spin only where it found one. Free molecules and solids were relaxed in rev-vdW-DF2 too, in cells and meshes of their own, and each method has one cutoff for them and the slab. Atoms count as bonded within 1.22 times the sum of their covalent radii plus 0.1 Å, and hollows of different stacking aren't told apart. Wavenumbers are with the slab held still, so by the reduced mass the stretch of a bond to one of its atoms is too low, by up to about half where that atom is much the lighter.", "search": "The learned potential PET-MAD relaxed 40 starts, which were made by docking it at random sites. It then tried 16 changes to the lowest. Another learned potential relaxed 48 more starts. DFT relaxed 3 of the proposed structures.", "known_errors": ["Against 9 binding energies of H, O and small molecules on Ru, Rh and Ir, derived from measurements, the mean absolute error was 0.33 eV (29% of the mean size) in rev-vdW-DF2, 0.49 (43%) in r²SCAN+rVV10, 0.33 (29%) in optB88-vdW and 0.29 (25%) in RPBE. In rev-vdW-DF2, all of them were too strong. RPBE's error is mostly that of NH₃ and two alkanes, which it binds too weakly or not at all. In rev-vdW-DF2, 7 differences between them of over 0.2 eV (0.61 on average) were 25% off, and 100% had the right sign. So rev-vdW-DF2 missed our pass mark (0.2 eV and 25%, with differences under 50% off and 85% right in sign). Trends between faces are barely tested. No measured case had a halogen, a precursor or a large ligand, or was on Mo or a compound.", "In all 26 whole reactions that were checked against tabulated enthalpies (of metal halides, carbonyls and RuO₄), all four methods put the way from the gaseous precursor to the film too far uphill, by a mean 1.6 to 1.9 eV a molecule (47% to 57% of the mean size). Their spread doesn't show this error, and how it's shared among the steps is unknown.", "A random 75 early fragments were searched again, about three times as hard and from another seed. In rev-vdW-DF2 that found a state over 0.1 eV lower (3% of a mean formation energy) in 6 of them, by at most 0.8 eV. The larger ones among them had had about 50 to 65 starts on PET-MAD, where later ones have 112."], "adsorption_energy_eV": {"reaction": "AlCl(g) → AlCl*", "rev-vdW-DF2": -2.07, "r²SCAN+rVV10": -2.51, "optB88-vdW": -1.98, "RPBE": -1.78, "range": "0.73 eV, 35% of their mean size (0.53 eV without RPBE)", "signs": "agree"}, "formation_energy_eV": {"reaction": "Al(solid) + HCl(g) → AlCl* + 0.5 H2(g)", "rev-vdW-DF2": -1.68, "r²SCAN+rVV10": -1.75, "optB88-vdW": -1.78, "RPBE": -1.44, "range": "0.34 eV, 20% of their mean size (0.10 eV without RPBE)", "signs": "agree"}, "desorption": {"about": "Whole, by detailed balance with an ideal gas, assuming that every collision sticks with no barrier, on 15 sites a nm². It may react sooner. The adsorbate's atoms vibrate harmonically on a rigid slab, with imaginary modes and those under 50 cm⁻¹ raised to that, which understates the entropy of what is loosely bound.", "°C": [200, 300, 400], "rev-vdW-DF2_zero_point_change_on_adsorbing_eV": 0.04, "free_energy_of_adsorption_at_10_Pa_eV": {"rev-vdW-DF2": [-0.91, -0.68, -0.45], "r²SCAN+rVV10": [-1.36, -1.13, -0.9], "optB88-vdW": [-0.82, -0.59, -0.37], "RPBE": [-0.62, -0.39, -0.16]}, "log10_rate_constant_per_s": {"rev-vdW-DF2": [-5.7, -2.0, 0.5], "r²SCAN+rVV10": [-10.5, -6.0, -2.8], "optB88-vdW": [-4.7, -1.2, 1.2], "RPBE": [-2.6, 0.5, 2.7], "range": [7.9, 6.5, 5.5], "range_without_RPBE": [5.8, 4.8, 4.0]}}, "in_rev-vdW-DF2": {"bonded": "Al to 4 Al and 1 Ti", "bonds_to_the_slab_Å": {"Al1–Ti(s)": [2.53], "Al1–Al(s)": [2.91, 2.91, 2.92, 2.92]}, "own_bonds_Å": {"Al1–Cl2": 2.12}, "bader_charge_e": -0.25, "bader_charges_e": {"Al1": 0.57, "Cl2": -0.81}, "work_function_eV": {"clean": 4.3, "with_it": 4.56}, "d_band_centre_of_the_bonded_atoms_when_clean_eV": 1.23, "largest_move_of_a_slab_atom_Å": 0.08, "wavenumbers_cm-1": "29 46 114 157 166 529", "structure_Å": "Al1 0.00 0.00 1.26; Cl2 0.02 0.00 3.38; Ti(s) -0.01 0.00 -1.27; Al(s) -1.41 -2.21 -0.02; Al(s) 1.39 2.21 -0.02; Al(s) 1.39 -2.21 -0.02; Al(s) -1.41 2.21 -0.02"}, "run_times": ["a search for a fragment's poses with the learned potential PET-MAD (86 atoms): 197 s on 16 vCPUs (Intel Xeon).", "relaxations with a learned potential, and not DFT (86 atoms): 7 s on one shared H100.", "rev-vdW-DF2 relaxation of a slab, 4 runs (84 to 86 atoms): 22 to 477 s each on 16 vCPUs (AMD EPYC, Intel Xeon).", "rev-vdW-DF2 single point on a slab, with a search for lower electronic states, 3 runs (84 to 86 atoms): 16 to 228 s each on 16 vCPUs (AMD EPYC).", "r²SCAN+rVV10 single point on a slab, with a search for lower electronic states, 2 runs (84 to 86 atoms): 87 s each on 16 vCPUs (AMD EPYC).", "optB88-vdW single point on a slab, with a search for lower electronic states, 2 runs (84 to 86 atoms): 23 to 39 s each on 16 vCPUs (AMD EPYC, Intel Xeon).", "RPBE single point on a slab, with a search for lower electronic states, 2 runs (84 to 86 atoms): 21 to 80 s each on 16 vCPUs (AMD EPYC).", "rev-vdW-DF2 force constants of an adsorbate by finite differences in the DFT code (86 atoms): 190 s on 16 vCPUs (Intel Xeon)."]}